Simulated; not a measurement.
{"formula": "BeSe", "space_group": "P6_3mc", "property": "point defect", "of": {"defect": "Cu on Be's site"}, "method": {"name": "HSE06 supercell at one k-point, with the atoms held where r²SCAN left them after a search in PBEsol, and corrected for its size", "program": "VASP 6.6.1, with our DFT code for the band gap and the permittivities, and pydefect 0.10.1 for the correction", "known_error": "Only two deep acceptors' levels were checked, which were 0.06 and 0.13 eV deeper than measured; it binds localised holes less deeply than our study in r²SCAN, by up to 2 eV in the widest gaps."}, "notes": ["Charges from +3 to −3 were calculated, in a supercell of 56 atoms whose images lie 9.6 Å apart. There, at one mean-value k-point, away from Γ, VASP relaxed 23 defect structures with PBEsol, and then, with r²SCAN, the best at each charge that the defect held. A relaxation stops, often at its first step in the second functional, once it is predicted to gain under 4 meV more in the first or 8 meV in the second, and that gain is counted. One that runs out of steps may have up to 50 meV left. The size correction (after Kumagai and Oba) uses a static permittivity of 7.3 to 7.7 by axis.", "Where Cu has a partly filled d or f shell, its levels are less sure, since its structures and spins come from semilocal functionals, and a hybrid too can misplace such a shell.", "Only the nearest neighbours are listed, so longer bonds may be left out.", "The remaining notes are on the crystal's structure and ground state.", "The gap in r²SCAN is typically 20 to 30% too narrow, by our tests."], "caution": "Some of these results are doubtful; see the notes after them.", "structure": {"cell": {"a": 3.64, "c": 6.004}, "sites": [["Be", "2b", "1/3", "2/3", 0], ["Se", "2b", "1/3", "2/3", 0.3738]], "relaxed_in": "r²SCAN", "starting_structure": "a calculated one from the Alexandria database"}, "values": {"host_band_gap_eV": 4.12, "stable_charges": [0, -1], "further_charges_may_be_stable": true, "transition_levels": [{"charges": "0/-1", "above_valence_band_eV": 0.8, "below_conduction_band_eV": 3.32}]}, "ground_state": {"method": "r²SCAN", "program": "our DFT code", "energy_above_hull_meV_per_atom": 7, "magnetic_order": "none"}, "notes_on_the_results": {"notes": ["VASP then ran HSE06 on three of the defect's structures and on the perfect cell, with the atoms held. Those are the states that were stable in r²SCAN or might become so, with any other spin that lay lowest in PBEsol but that neither of the two could hold, and the hybrid hasn't tested any other charge. The valence-band top is the perfect cell's highest level, moved by r²SCAN's step from its k-point to the true top, and the gap of 4.1 eV is HSE06's by our DFT code.", "As the Fermi level rises through the gap, the defect's charge goes from 0 to −1. (0/−1) lies 0.80 eV above the valence-band top and 3.32 eV below the conduction-band bottom. No positive state was found to be stable in the gap (but no starting structure put a second hole into the first one's distortion).", "Counting from the valence-band top, the study from r²SCAN's energies, in the same gap, has (0/−1) at 1.35 eV. That study's energy at a charge of 0 isn't plain r²SCAN's, whose self-interaction tends to spread a carrier. The trapped hole's energy is taken from its orbital, as calculated in the same structure without that carrier.", "At a charge of −1, it has 4 Se at 2.36 Å, where Be had 4 Se at 2.24 Å. At a charge of 0, with one unpaired electron and 46% of the atoms' spin on one Cu, it has 4 Se at 2.37 Å, where Be had 4 Se at 2.24 Å.", "With self-interaction taken out, the study in r²SCAN traps a hole 1.35 eV from the valence-band top, at a charge of 0. Methods can differ by half an eV or more on such a carrier, even on one structure.", "HSE06 often makes so wide a gap too narrow, by a few tenths of an eV or, in the widest, by over 2 eV, so levels may lie further from one edge or both than is given, and one just inside the true gap may be missed.", "The remaining notes are on the crystal's structure and ground state.", "The crystal lies 7 meV per atom above another structure of this formula, one from the Materials Project in space group F-43m."]}, "run_times": {"this_property": ["Our DFT code, r²SCAN single point (4 atoms, 196 k-points): 4 s on 4 vCPUs (Intel Xeon).", "Our DFT code, HSE06 single point with band energies (4 atoms, 75 k-points, bands at 4 k-points): 7 s on 16 vCPUs (AMD EPYC).", "Our DFT code, r²SCAN single point with band energies (4 atoms, 320 k-points, bands at 4 k-points): 4 s on 4 vCPUs (Intel Xeon).", "Our DFT code, r²SCAN DFPT Γ-point phonons, permittivity and Born charges with their ground state (4 atoms, 196 k-points, further k-points of its own for the field's response): 19 s on 4 vCPUs (AMD EPYC).", "pydefect, finite-size charge corrections, 33 runs: 1 to 4 s each on 4 vCPUs, summing to 75 s.", "Its runs, timed or not, include those on the perfect crystal, and the semilocal search for the defect's structures."]}}